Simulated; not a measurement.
{"formula": "Na2Ba6Ru2V2O17", "space_group": "P6_3/mmc", "property": "band gap", "method": {"name": "HSE06, without phonons or spin–orbit coupling", "program": "dft", "known_error": "In our one test on a magnet of a 4d or 5d metal HSE06's gap was about 2 eV wider than the measured one, and in 44 magnetic insulators of 3d metals it missed by 0.7 eV on average."}, "notes": ["Whether the gap is direct is judged in the zone of the magnetic cell, which is twice as large as the crystal's primitive cell and folds its bands.", "Excitations within a partly filled d shell can absorb light far below this gap.", "The remaining notes are on the crystal's structure and ground state.", "r²SCAN can choose the wrong magnetic order, or give one to a crystal that really has none."], "caution": "The crystal's structure or ground state is in some doubt; see the notes after the results.", "structure": {"cell": {"a": 5.848, "c": 29.7}, "sites": [["Na", "4e", 0, 0, 0.1244], ["Ba", "2a", 0, 0, 0], ["Ba", "2b", 0, 0, 0.25], ["Ba", "4f", "1/3", "2/3", 0.0929], ["Ba", "4f", "1/3", "2/3", 0.6793], ["Ru", "4f", "1/3", "2/3", 0.2047], ["V", "4f", "1/3", "2/3", 0.5524], ["O", "4f", "1/3", "2/3", 0.0046], ["O", "6h", 0.4874, 0.9748, 0.25], ["O", "12k", 0.1753, 0.3506, 0.5731], ["O", "12k", 0.1776, 0.3552, 0.1704]], "relaxed_in": "r²SCAN", "starting_structure": "a calculated one from the Materials Project"}, "values": {"band_gap_eV": 2.9, "gap_type": "direct", "least_direct_gap_eV": 2.9}, "ground_state": {"method": "r²SCAN", "program": "dft", "energy_above_hull_meV_per_atom": 0, "band_gap_eV": 1.57, "magnetic_order": "antiferromagnetic"}, "notes_on_the_results": {"notes": ["The remaining notes are on the crystal's structure and ground state.", "The ground state leaves out spin–orbit coupling, which is strong on Ru, and can change or remove the moments, and with them the order and any gap."]}, "run_times": {"this_property": ["HSE06 single point with band energies (116 atoms, 6 k-points, bands at 3 k-points, spin-polarised): 9.0 min on 32 vCPUs (AMD EPYC)."]}}